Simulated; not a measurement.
{"formula": "GaAlSb2", "space_group": "P-4m2", "property": "a dopant's or impurity's charge states, levels and formation energy", "of": {"defect": "Sc on Al's site"}, "series": ["Guests on Al's site in GaAlSb2 (P-4m2)", "Sc on Al's site in different crystals"], "results": {"r²SCAN+rVV10": {"method": {"name": "r²SCAN+rVV10 supercell at one k-point, searched from several starting structures in PBEsol, corrected for its size, and set against HSE06's band edges, with the energies of the states that are stable or nearly so from a larger supercell of 96 atoms at four k-points", "program": "VASP 6.6.1 for the supercells and the alignment of the band edges, and our DFT code for the host's permittivities, gap in HSE06 and competing phases, with our own scripts for the search, the relaxations and the size correction", "known_error": "As it's run here, against 16 measured levels of s and p elements on a site (12 in Si or Ge), this method was 0.09 eV off on average, or 7% of the gap (34% at worst), where guessing mid-gap is 31% off. That passed our mark. It gave no value for 2 more. The tests of the method as it's run here weren't blind: the calculation, and our rules for which values count, were refined after results on those cases had been seen, though nothing was fitted to them. Formation energies were checked only for 8 interstitial 3d metals in Si, and were 0.43 eV (16%) from measured ones on average, and mostly too low.", "formation_energies": "They are VASP's, all lowered by 0.02 eV, which is our DFT code's difference from it on single points at a charge of 0, each with its own elements. That is because VASP's PAW files here are lighter."}, "values": {"host_band_gap_in_HSE06_eV": 1.09, "stable_charges": [0], "transition_levels": [], "formation_energy_with_fermi_level_at_valence_band_top_eV": {"0": 1.62, "-1": 3.11}, "formation_energy_with_fermi_level_in_mid_gap_eV": 1.62, "growth_for_these_energies": {"favours_the_defect": "most", "chemical_potentials_from_elements_at_0_K_eV": {"Sc": -2.27, "Al": -0.48}, "in_equilibrium_with": ["solid AlSb from the Materials Project", "solid ScSb from the Materials Project"]}}, "bader_charges": {"method": "Bader's partition of r²SCAN+rVV10's density in our DFT code, on VASP's structures and spins, in units of e. They are usually much smaller than formal charges.", "by_the_cell's_charge": {"0": {"guest": 1.58, "atom_that_it_replaces": 1.84, "nearest_neighbours": [{"element": "Sb", "count": 4, "mean_charge": -1.08, "in_the_perfect_crystal": -1.12}]}}}, "second_code": {"method": "Our DFT code repeated the stable states in r²SCAN+rVV10 as single points on VASP's structures and spins, with its own PAW files and its own energies of the elements. It then searched each for a lower electronic state, with the spin free and the atoms held. The structures, the band edges, any change in a larger supercell and any hydrogen-like estimate are taken from the first calculation, so those aren't checked.", "formation_energy_from_the_elements_in_mid_gap": {"VASP_eV": -0.15, "dft_eV": -0.17, "difference_as_percent": -11.8}, "search_by_charge": {"0": "It found no state more than 0.05 eV lower."}}}, "HSE06": {"method": {"name": "HSE06 supercell at one k-point, with the atoms relaxed from where r²SCAN+rVV10 left them after a search in PBEsol, and corrected for its size, with r²SCAN+rVV10's changes of energy in a larger supercell of 96 atoms at four k-points", "program": "Our DFT code, after the semilocal runs in VASP 6.6.1, with our own scripts for the search, the relaxations and the size correction", "known_error": "As it's run here, against 18 measured levels of s and p elements on a site (13 in Si or Ge), this method was 0.08 eV off on average, or 9% of the gap (36% at worst), and mostly too high, where guessing mid-gap is 32% off. That passed our mark. The tests of the method as it's run here weren't blind: the calculation, and our rules for which values count, were refined after results on those cases had been seen, though nothing was fitted to them."}, "values": {"host_band_gap_eV": 1.09, "stable_charges": [0], "transition_levels": []}}, "DD-RSH-CAM": {"method": {"name": "DD-RSH-CAM supercell at one k-point, with the atoms relaxed from where r²SCAN+rVV10 left them after a search in PBEsol, and corrected for its size, with r²SCAN+rVV10's changes of energy in a larger supercell of 96 atoms at four k-points", "program": "Our DFT code, after the semilocal runs in VASP 6.6.1, with our own scripts for the search, the relaxations and the size correction", "known_error": "As it's run here, against 16 measured levels of s and p elements on a site (13 in Si or Ge), this method was 0.10 eV off on average, or 10% of the gap (42% at worst), and mostly too high, where guessing mid-gap is 31% off. That passed our mark. It gave no value for 2 more. The tests of the method as it's run here weren't blind: the calculation, and our rules for which values count, were refined after results on those cases had been seen, though nothing was fitted to them."}, "values": {"host_band_gap_eV": 1.16, "stable_charges": [0], "transition_levels": []}}}, "agreement": "The functionals r²SCAN+rVV10, HSE06 and DD-RSH-CAM agree that this defect stays neutral, with no donor or acceptor level. These results aren't independent: the hybrids start from r²SCAN+rVV10's structures and spins, or from each other's, and try no other charge, and r²SCAN+rVV10 takes HSE06's band edges.", "formation_energy_from_the_elements_in_mid_gap": {"about": "The guest comes from its element at 0 K, and any atom that it replaces returns to its own, so no compound limits their chemical potentials. The Fermi level is in the middle of HSE06's gap, and each method has its own lowest charge there. The elements have r²SCAN's structures and magnetic orders in each method, but for weak moments and moves worth under 0.05 eV, and any change that r²SCAN found in a larger supercell is added in each. Unless it's noted otherwise, the r²SCAN and rev-vdW-DF2 values are VASP's, shifted by our DFT code's difference from it on single points in r²SCAN. The HSE06 value comes from the same code and supercells as its levels, with no dispersion forces. The rev-vdW-DF2 value comes from single points in VASP on r²SCAN's structures and spins, at each charge within 0.5 eV of the lowest in r²SCAN. HSE06's and rev-vdW-DF2's formation energies haven't been checked against measurements. HSE06's value rests on elemental Sc, and a hybrid is poorly suited to a metal with partly filled d bands.", "r²SCAN+rVV10": {"program": "VASP, shifted towards our DFT code", "charge": 0, "energy_eV": -0.17}, "HSE06": {"program": "our DFT code", "charge": 0, "energy_eV": -0.11, "by_charge_with_fermi_level_at_valence_band_top_eV": {"0": -0.11}}, "rev-vdW-DF2": {"program": "VASP, shifted towards our DFT code", "charge": 0, "energy_eV": 0.07}, "agreement": {"on_the_sign": "too near zero to tell", "spread_eV": 0.24, "spread_as_percent_of_the_mean_size": 206}}, "explaining_quantities": {"about": "These are for the first supercell, and the charges that came out stable, except those whose energy is only an estimate. Each functional relaxes from the last one's structure, and stops once it's predicted to gain under 8 meV more (16 in r²SCAN, after its first step), so distances may be a few hundredths of an Å off its own minimum, or still the last one's. One k-point can split bonds that should be equal, by as much as 6% for a soft centre in a narrow gap, and so a splitting of that size doesn't show a real distortion. A guest's move off its site may be false too. Orbitals are Kohn–Sham ones at the supercell's one k-point, which misses the band edges, and count from that functional's own valence-band top with no correction for the cell's charge, so they aren't transition levels. The nearest atoms needn't all be bonded.", "host_band_edges_on_r²SCAN+rVV10's_structure_with_the_mean_potentials_aligned": {"r²SCAN+rVV10": {"valence_band_top_eV": 0.0, "conduction_band_bottom_eV": 0.73}, "HSE06": {"valence_band_top_eV": -0.23, "conduction_band_bottom_eV": 0.86}}, "host_static_permittivity_in_r²SCAN_principal_values": [13.6, 13.6, 13.6], "r²SCAN+rVV10": {"moments_and_shares": "within VASP's atomic spheres", "nearest_atoms_of_the_replaced_atom_Å": {"Sb": [2.66, 2.66, 2.66, 2.66]}, "by_charge": {"0": {"no_atom_moved_in_this_functional": true, "nearest_atoms_Å": {"Sb": [2.78, 2.78, 2.79, 2.79]}, "guest_off_its_site_Å": 0.02, "largest_move_of_a_host_atom_Å": 0.14, "the_cell's_moment_μB": 0, "highest_filled_orbital": {"eV": -0.22, "percent_on_the_guest": 8}, "lowest_empty_orbital": {"eV": 1.19, "percent_on_the_guest": 53}}}}, "HSE06": {"moments_and_shares": "Hirshfeld's and Voronoi's, in our DFT code", "nearest_atoms_of_the_replaced_atom_Å": {"Sb": [2.65, 2.65, 2.66, 2.66]}, "by_charge": {"0": {"nearest_atoms_Å": {"Sb": [2.81, 2.81, 2.81, 2.81]}, "guest_off_its_site_Å": 0.03, "largest_move_of_a_host_atom_Å": 0.17, "the_cell's_moment_μB": 0, "highest_filled_orbital": {"eV": -0.25, "percent_on_the_guest": 4}, "lowest_empty_orbital": {"eV": 1.62, "percent_on_the_guest": 25}}}}, "DD-RSH-CAM": {"moments_and_shares": "Hirshfeld's and Voronoi's, in our DFT code", "nearest_atoms_of_the_replaced_atom_Å": {"Sb": [2.65, 2.65, 2.65, 2.65]}, "by_charge": {"0": {"nearest_atoms_Å": {"Sb": [2.81, 2.81, 2.81, 2.81]}, "guest_off_its_site_Å": 0.03, "largest_move_of_a_host_atom_Å": 0.18, "the_cell's_moment_μB": 0, "highest_filled_orbital": {"eV": -0.24, "percent_on_the_guest": 4}, "lowest_empty_orbital": {"eV": 1.65, "percent_on_the_guest": 20}}}}}, "structure": {"host": {"relaxed_in": "r²SCAN+rVV10", "relaxed_by": "our DFT code", "cell": {"a": 4.338, "c": 6.129}, "sites": [["Ga", "1a", 0, 0, 0], ["Al", "1c", 0.5, 0.5, 0.5], ["Sb", "2g", 0, 0.5, 0.2487]], "starting_structure": "an ordered model of a disordered alloy, made by putting other elements into a structure from the Materials Project or the Crystallography Open Database and relaxing it with the learned potential PET-OMat"}, "defect_in_r²SCAN+rVV10": {"supercell_vectors_Å": [[-4.338, -8.677, -6.129], [4.338, -8.677, 6.129], [-8.677, 4.338, 6.129]], "the_16_nearest_atoms_from_the_guest_by_charge_Å": {"0": [["Sb", 0.01, 2.26, 1.61], ["Sb", -0.01, -2.27, 1.6], ["Sb", 2.25, 0.0, -1.64], ["Sb", -2.25, -0.01, -1.64], ["Al", 0.0, 4.33, -0.03], ["Al", 0.02, -4.35, -0.02], ["Al", 4.35, 0.0, -0.01], ["Ga", 2.19, -2.2, 3.07], ["Al", -4.36, -0.01, -0.05], ["Ga", -2.19, 2.2, 3.07], ["Ga", -2.2, -2.2, 3.08], ["Ga", 2.2, 2.21, 3.08], ["Ga", -2.2, 2.18, -3.12], ["Ga", 2.19, -2.19, -3.12], ["Ga", 2.2, 2.18, -3.13], ["Ga", -2.2, -2.19, -3.13]]}}}, "notes": {"on all the methods": ["Charges from +2 to −4 were calculated, in a supercell of 48 atoms whose images lie 11.5 Å apart. There, at one mean-value k-point, away from Γ, VASP relaxed 32 defect structures with PBEsol, and then, with r²SCAN+rVV10, the best at each charge that the defect held. A relaxation stops, often at its first step in the second functional, once it is predicted to gain under 4 meV more in the first or 8 meV in the second (16 after its first step), and that gain is counted. One that runs out of steps may have up to 50 meV left. The size correction (after Kumagai and Oba) uses a static permittivity of 13.6. Of the structures in PBEsol, 8 began from random distortions, at charges of 0 and −1. Where PBEsol left other forms near the best there, the lowest few were relaxed in r²SCAN+rVV10 too. That stage found no clearly lower state that is counted.", "An electron that might trap itself beside it wasn't sought.", "Only the nearest neighbours are listed, so longer bonds may be left out.", "Every value leaves out spin–orbit coupling, which in r²SCAN+rVV10 narrows the host's gap by 0.21 eV (28%).", "The host was relaxed with its symmetry kept. On a coarser k-mesh that both codes took, VASP's gap with the supercell's PAW files differs from our DFT code's in HSE06 by +0.032 eV (+2.9%), and in DD-RSH-CAM by +0.132 eV (+11.2%). The conduction-band bottom is set by our DFT code's gap, so depths below it from VASP's cells would change by as much against VASP's own.", "DD-RSH-CAM's share of exact exchange comes from the electronic permittivity in r²SCAN, and wasn't made self-consistent. Fitted to the screening in the random-phase approximation on r²SCAN's bands, its inverse range is 1.15 Å⁻¹.", "The search can still miss a lower structure. In 91 settled defects of a random sample, twelve further random starting structures at each charge that they held lowered the least energy at some Fermi level by over 0.1 eV in 11, in r²SCAN's first supercell. The median of those falls was 0.4 eV (17% of the gap), and the largest 1.9 eV. Counting unstable charges too, 27 of 424 states fell by over 0.1 eV. This record's values include no such further random structures.", "To scale any error here, 0.1 eV is 9.1% of this crystal's gap in HSE06. The tests and other runs of ours that the methods' notes cite mostly used earlier builds of the programs."], "on r²SCAN+rVV10": ["Aligned by the mean electrostatic potential, HSE06's valence-band top lies 0.23 eV below r²SCAN+rVV10's, and its conduction-band bottom 0.13 eV above r²SCAN+rVV10's, whose gap is 0.73 eV with the supercell's settings. Unless it is said below, a deep level stays put while those edges move, so its depth changes by that edge's shift.", "With r²SCAN+rVV10, VASP also relaxed the states that are stable or nearly so in a larger supercell, of 96 atoms whose images lie 15.0 Å apart, and corrected them likewise. That changed their energies by +0.06 eV at 0. In that cell they and the perfect crystal were last relaxed with four k-points in place of one, which by itself changed their energies by up to 0.03 eV. The results include those changes, while the structures are the first cell's. Any other charge takes the change of the nearest one that was repeated. Counting from the valence-band top, the first cell alone gave no level in the gap.", "The defect is neutral at every Fermi level, with no level in the gap. No negative state was found to be stable in the gap (though the crossing (0/−1) lies only 0.39 eV inside the conduction band).", "At a charge of 0, it has 4 Sb at 2.78 Å, where Al had 4 Sb at 2.66 Å.", "These energies put the crystal 4 meV per atom above its competing phases of other formulas, which is within the functional's error, so it is taken as level with them, which narrows the chemical potentials' range or fixes them.", "Where Sc has a partly filled d or f shell, its levels are less sure, since r²SCAN misplaces such a shell.", "With the Fermi level at the valence-band top, the formation energy is 5.06 eV at a charge of −2, 7.35 eV at −3 and 9.70 eV at −4. By these runs those charges are never stable, and in a larger cell the defect may not keep them.", "The chemical potentials rest on energies at 0 K in r²SCAN+rVV10, by our DFT code, of the elements, the host and any competing phases, each relaxed within its symmetry and searched for lower magnetic states in small cells. Those phases were picked from lists of known and predicted crystals by earlier calculations and learned potentials' estimates, so one may have been missed. Unmeasured cells that seem to be only the host with a little of the guest weren't counted.", "The formation energy depends only on the difference between the two chemical potentials, and other pairs may give the same."], "on HSE06": ["Our DFT code then relaxed the perfect cell and five of the defect's structures in HSE06, on the same lattice but without dispersion forces. The perfect cell's atoms moved by up to 0.01 Å, which gained 0.00 eV, and the defect's structures were given the same moves beforehand. The valence-band top and the gap of 1.09 eV are HSE06's by our DFT code for the crystal's own cell, whose atoms were relaxed likewise, but on a k-mesh and with its symmetry kept. That hardly changed the gap.", "At each structure's end our DFT code searched for a lower electronic state, with the net spin free. The atoms were held in that search, so it can miss a state that is lower only once they have moved. For the states that count it found none more than 0.03 eV lower.", "With r²SCAN+rVV10, VASP also relaxed the states that are stable or nearly so in a larger supercell, of 96 atoms whose images lie 15.0 Å apart, and corrected them likewise. That changed their energies by +0.06 eV at 0. In that cell they and the perfect crystal were last relaxed with four k-points in place of one, which by itself changed their energies by up to 0.03 eV. HSE06 wasn't run in that cell, and its energies at those charges are given the same changes. Any other charge takes the change of the nearest one that was repeated.", "The defect is neutral at every Fermi level, with no level found in the gap. No positive state was found to be stable in the gap. No negative state was found to be stable in the gap (though the crossing (0/−1) lies only 0.42 eV inside the conduction band).", "Counting from the valence-band top, the study from r²SCAN+rVV10's energies, in the same gap, has no level in the gap.", "At a charge of 0, it has 4 Sb at 2.81 Å, where Al had 4 Sb at 2.66 Å.", "The defect's own relaxation in HSE06 gained 0.01 eV at 0, 0.01 eV at −1, 0.01 eV at −2, 0.01 eV at −3 and 0.00 eV at −4.", "Where Sc has a partly filled d or f shell, its levels are less sure, since its starting structures and spins come from semilocal functionals, and a hybrid too can misplace such a shell."], "on DD-RSH-CAM": ["Our DFT code then relaxed the perfect cell and five of the defect's structures in DD-RSH-CAM, on the same lattice but without dispersion forces. The perfect cell's atoms moved by up to 0.02 Å, which gained 0.02 eV, and the defect's structures were given the same moves beforehand. The valence-band top and the gap of 1.16 eV are DD-RSH-CAM's by our DFT code for the crystal's own cell, whose atoms were relaxed likewise, but on a k-mesh and with its symmetry kept. That narrowed the gap by 0.01 eV. DD-RSH-CAM's share of exact exchange falls from 100% at short range to 8% at long range, which is the inverse of the crystal's electronic permittivity, and is half way between at 0.4 Å.", "At each structure's end our DFT code searched for a lower electronic state, with the net spin free. The atoms were held in that search, so it can miss a state that is lower only once they have moved. For the states that count it found none more than 0.03 eV lower.", "With r²SCAN+rVV10, VASP also relaxed the states that are stable or nearly so in a larger supercell, of 96 atoms whose images lie 15.0 Å apart, and corrected them likewise. That changed their energies by +0.06 eV at 0. In that cell they and the perfect crystal were last relaxed with four k-points in place of one, which by itself changed their energies by up to 0.03 eV. DD-RSH-CAM wasn't run in that cell, and its energies at those charges are given the same changes. Any other charge takes the change of the nearest one that was repeated.", "The defect is neutral at every Fermi level, with no level found in the gap. No positive state was found to be stable in the gap. No negative state was found to be stable in the gap (though the crossing (0/−1) lies only 0.37 eV inside the conduction band).", "Counting from the valence-band top, the study from r²SCAN+rVV10's energies, in HSE06's gap of 1.1 eV, has no level in the gap.", "At a charge of 0, it has 4 Sb at 2.81 Å, where Al had 4 Sb at 2.65 Å.", "The defect's own relaxation in DD-RSH-CAM gained 0.01 eV at 0, 0.01 eV at −1, 0.01 eV at −2, 0.01 eV at −3 and 0.01 eV at −4.", "Where Sc has a partly filled d or f shell, its levels are less sure, since its starting structures and spins come from semilocal functionals, and a hybrid too can misplace such a shell."]}, "run_times": ["HSE06 single point, with a search for lower states, in our DFT code (48 atoms): 128 s on 8 vCPUs (AMD EPYC).", "HSE06 relaxation, with a search for lower states, in our DFT code, 6 runs (48 atoms): 73 to 788 s each on 8 vCPUs (AMD EPYC, Intel Xeon).", "HSE06 band edges of the host in our DFT code (4 atoms): 7 s on 16 vCPUs (AMD EPYC).", "HSE06 relaxation of the host's own cell in our DFT code (4 atoms): 20 s on 8 vCPUs (Intel Xeon).", "HSE06 band edges of the host in our DFT code (4 atoms): 28 s on 8 vCPUs (Intel Xeon).", "DD-RSH-CAM single point, with a search for lower states, in our DFT code (48 atoms): 149 s on 8 vCPUs (AMD EPYC).", "DD-RSH-CAM relaxation, with a search for lower states, in our DFT code, 6 runs (48 atoms): 109 to 1,226 s each on 8 vCPUs (AMD EPYC, Intel Xeon).", "DD-RSH-CAM band edges of the host in our DFT code (4 atoms): 7 s on 16 vCPUs (AMD EPYC).", "DD-RSH-CAM relaxation of the host's own cell in our DFT code (4 atoms): 11 s on 8 vCPUs (AMD EPYC).", "DD-RSH-CAM band edges of the host in our DFT code (4 atoms): 43 s on 8 vCPUs (Intel Xeon).", "HSE06 single point of a reference in our DFT code, 2 runs (1 to 2 atoms): 11 to 18 s each on 8 vCPUs (AMD EPYC).", "r²SCAN+rVV10 single point, with a search for lower states, in our DFT code, 2 runs (48 atoms): 51 to 78 s each on 8 vCPUs (AMD EPYC).", "r²SCAN+rVV10 single point of a reference in our DFT code, 2 runs (1 to 2 atoms): 4 to 16 s each on 8 vCPUs (AMD EPYC, Intel Xeon)."]}